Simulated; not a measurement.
{"formula": "KNaTe", "space_group": "Pnma", "property": "point defect", "of": {"defect": "K vacancy"}, "method": {"name": "HSE06 supercell at one k-point, with the atoms held where r²SCAN+rVV10 left them after a search in PBEsol, and corrected for its size", "program": "VASP 6.6.1, with our DFT code for the band gap and the permittivities, and pydefect 0.10.1 for the correction", "known_error": "This sort of defect wasn't checked systematically, but donors' levels deeper than 0.1 eV were 0.3 eV from measured ones on average, and anion vacancies' 0.5 eV; it binds localised holes less deeply than our study in r²SCAN, by up to 2 eV in the widest gaps."}, "notes": ["The remaining notes are on the crystal's structure and ground state.", "The gap in r²SCAN+rVV10 is typically 20 to 30% too narrow, by our tests.", "With spin–orbit coupling a gap in r²SCAN+rVV10 is usually too narrow, so it needn't be nearer the real one than the gap without."], "caution": "Some of these results are doubtful; see the notes after them.", "structure": {"cell": {"a": 8.491, "b": 5.106, "c": 9.186}, "sites": [["K", "4c", 0.0113, 0.25, 0.1892], ["Na", "4c", 0.1473, 0.25, 0.5747], ["Te", "4c", 0.2767, 0.25, 0.8952]], "relaxed_in": "r²SCAN+rVV10", "starting_structure": "a measured one from the Crystallography Open Database"}, "values": {"host_band_gap_eV": 2.89, "stable_charges": [0, -1], "further_charges_may_be_stable": true, "transition_levels": [{"charges": "0/-1", "above_valence_band_eV": null, "below_conduction_band_eV": null}]}, "ground_state": {"method": "r²SCAN+rVV10", "program": "our DFT code", "energy_above_hull_meV_per_atom": 0, "magnetic_order": "none"}, "notes_on_the_results": {"notes": ["Charges from +1 to −1 were calculated, in a supercell of 48 atoms whose images lie 12.5 Å apart. There, at one k-point, VASP relaxed five defect structures with PBEsol, and then, with r²SCAN+rVV10, the best at each charge that the defect held. A relaxation stops, often at its first step in the second functional, once it is predicted to gain under 4 meV more in the first or 8 meV in the second, and that gain is counted. One that runs out of steps may have up to 50 meV left. The size correction (after Kumagai and Oba) uses a static permittivity of 7.4 to 8.1 by axis.", "VASP then ran HSE06 on two of the defect's structures and on the perfect cell, with the atoms held. Those are the states that were stable in r²SCAN or might become so, and the hybrid hasn't tested any other charge. The valence-band top is the perfect cell's highest level, moved by r²SCAN's step from its k-point to the true top, and the gap of 2.9 eV is HSE06's by our DFT code. These values leave out spin–orbit coupling, which narrows the ground state's gap by 0.20 eV.", "As the Fermi level rises through the gap, the defect's charge goes from 0 to −1. (0/−1) isn't settled: at a charge of 0, the study in r²SCAN traps its hole, and the hybrid binds it less than that study does, and by under 0.6 eV if at all, on a structure from that study. It isn't known whether the defect can turn positive.", "Counting from the valence-band top, the study from r²SCAN+rVV10's energies, in the same gap, has (0/−1) at 0.68 eV.", "At a charge of −1, its 5 nearest Te (at first 3.52 to 3.65 Å away) move about 0.15 Å outwards, and its 6 nearest Na (at first 3.61 to 4.00 Å away) move about 0.2 Å inwards.", "The study in r²SCAN traps a hole 0.68 eV from the valence-band top, at a charge of 0. Methods can differ by half an eV or more on such a carrier, even on one structure.", "These further numbers aren't settled. A state at a charge of 0 isn't counted, since a carrier is bound less than in the study in r²SCAN. If it is counted, then by HSE06's own states, at 0 and −1, (0/−1) lies 0.18 eV above the valence-band top.", "No starting structure put a second hole into the first one's distortion, so a state with two may lie lower than any here, which would deepen its level or add one.", "HSE06 often makes so wide a gap too narrow, by a few tenths of an eV or, in the widest, by over 2 eV, so levels may lie further from one edge or both than is given, and one just inside the true gap may be missed.", "The remaining notes are on the crystal's structure and ground state.", "An estimate puts this formula's other structure higher. It rests on a stored DFT result in our DFT code's r²SCAN, shifted by a fit to the scale of our DFT code's r²SCAN+rVV10. Only the shift depends on a structure that a learned potential relaxed."]}, "run_times": {"this_property": ["Our DFT code, r²SCAN single point, 2 runs (12 atoms): 6 s (24 k-points) and 15 s (90 k-points) on 4 vCPUs (Intel Xeon).", "Our DFT code, r²SCAN single point with band energies (12 atoms, 24 k-points, bands at 54 k-points): 7 s on 16 vCPUs (Intel Xeon).", "Our DFT code, r²SCAN single point with band energies, 2 runs (12 atoms, bands at 4 k-points): 9 s (24 k-points) and 12 s (54 k-points) on 4 vCPUs (Intel Xeon).", "Our DFT code, HSE06 single point (12 atoms, 45 k-points): 58 s on 16 vCPUs (Intel Xeon).", "Our DFT code, r²SCAN DFPT Γ-point phonons, permittivity and Born charges with their ground state (12 atoms, 54 k-points, 360-point k-mesh for the field's response in a reduced basis): 7.0 min on 16 vCPUs (Intel Xeon).", "pydefect, finite-size charge corrections, 13 runs: 2 to 3 s each on 4 vCPUs (AMD EPYC), summing to 32 s.", "Its runs, timed or not, include those on the perfect crystal, and the semilocal search for the defect's structures."]}}